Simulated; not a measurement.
{"title": "On HfF₄(100), one Hf atom takes 1 SCH₃ in exchange for the surface's halide", "sort": "ligand exchange", "process": "A model of a step in thermal atomic layer etching. Materials and reagents are varied systematically, so this pair needn't be a known or workable etch.", "surface": "HfF₄(100). The reacting atom is one of the top Hf atoms, chosen for its low coordination. It starts with 6 F as neighbours, of which 1 F is terminal.", "notation": "Each energy is that of its equation's right side less the left, so it's negative where energy is released. What isn't in square brackets is a gas.", "series": [{"series": "On fluorides and fluorinated surfaces, a metal atom takes 1 SCH₃ in exchange for the surface's halide", "what_changes": "the surface", "here": "HfF₄(100)"}, {"series": "On HfF₄(100), one Hf atom takes 1 of an anionic ligand in exchange for the surface's halide", "what_changes": "the ligand", "here": "SCH₃"}, {"series": "On HfF₄(100), one Hf atom takes one SCH₃ after another", "what_changes": "their number", "here": 1}], "method": {"slab": "The slab was cut from the crystal, at r²SCAN+rVV10's lattice, as a stoichiometric and nonpolar one whose ending the learned potential PET-MAD chose. Both its sides were relaxed in r²SCAN+rVV10 before its lowest atoms were held. For this record DFT relaxed all but the 54 held atoms of the slab's 160 (Hf₃₂F₁₂₈), in a periodic cell of 12.51 by 12.51 Å at 104° (1.52 nm²) that is 32.5 Å high.", "dft": "Plane-wave PAW DFT in our DFT code, with a cutoff of 570 eV (around which the plane waves fade out), the Γ point alone, Gaussian smearing of 0.02 eV and a dipole correction. Each gas is one molecule in a box, at the same cutoff. Structures were converged on r²SCAN+rVV10's own forces, to 0.03 eV/Å unless a doubt says otherwise, by our optimiser, in which a learned potential only chooses the next point. Each energy is then a single point with a search for lower electronic states, magnetic ones included. The values in HSE06-D3(BJ), rev-vdW-DF2, RPBE and ωB97M-V are such single points on r²SCAN+rVV10's structures, and not those methods' own minima or saddles. RPBE has no dispersion term, so can put a state that dispersion binds, as it does a large adsorbed molecule, far too high.", "search": "Each changed surface was searched with the potential PET-MAD-S 1.6, learned from r²SCAN without spin, with D3(BJ) added, in 144 to 480 relaxations from random starts, short hot dynamics, ligands placed anew and hops of anions. Only forms in which every ligand is whole and bonded to the reacting atom, and no other metal atom has moved by over 1.6 Å, were counted. Those counts include a deeper search, from new starts and with more moves of anions, for the surface without its Hf atom and 4 F. The vacancy was also searched without the limit on moves, which gained 0.1 eV at most. Molecules' shapes and spins were searched with the learned potential OrbMol-v2. DFT relaxed the lowest one or few of each, and its own lowest is given. A lower form may exist.", "crystal": "The bulk crystal is HfF₄ in the space group C2/c, relaxed in r²SCAN+rVV10, with a 3×3×4 mesh of k-points."}, "known_errors": ["This sort missed our check against the temperatures at which chlorosilanes and TiCl₄ begin to etch fluoride powders, which tests only an order. Over 17 cases, the energy of an atom's whole removal from one flat face in r²SCAN+rVV10 put 28 of 38 like pairs (74%) in the measured order, where the mark was 75% and chance gives 50%. Those cases rest on seven slabs, and no other ligand or sort of surface was tested.", "A search with twice the effort and another seed led DFT to a form of one of the changed surfaces over 0.1 eV lower in 11 of 46 repeated cases (by up to 1.33 eV). Those repeats were made without any deeper search. On halides, slabs with 1.5 to 2.1 times the atoms changed 12 cases' energies by 0.076 eV on average (2.1% of their mean size), and by at most 0.22. VASP, on the same structures and where it found the same total moments, changed 26 cases' energies by 0.035 eV on average (1.3% of their mean size), and by at most 0.18. A finer k-mesh changed 24 cases' energies by 0.007 eV on average (0.2% of their mean size), and by at most 0.08.", "With two or more ligands on the atom, one search alone can miss a far lower form. ", "Molecules and crystals passed our check of the changes between like cases, against measured or tabulated enthalpies, which include the vibrations that these energies lack. r²SCAN+rVV10's mean errors, with their shares of the enthalpies' mean size, were 0.17 eV (5%) for 19 sublimations of halides, 0.10 eV (9%) for 13 gaseous dimers and adducts, 0.31 eV (33%) for 9 gas reactions that each exchange two to four F for Cl (half of it from InF₃ alone) and 0.33 eV (35%) for 4 reactions that form gaseous acetylacetonates. In the first two groups its values mostly lie above the enthalpies. On r²SCAN+rVV10's structures the four shares were 4, 8, 50 and 52% in HSE06-D3(BJ); 11, 10, 39 and 46% in rev-vdW-DF2; 43, 42, 41 and 53% in RPBE; 4, 5, 35 and 24% in ωB97M-V.", "Energies are electronic ones, extrapolated to no smearing, with no zero-point, thermal or entropy terms and no spin–orbit coupling. They hold for this slab and coverage, and the slab's size wasn't varied for this case.", "These are differences between minima. No barrier was calculated, nor any decomposition of the ligands, and each gas is the one written molecule, though some would condense or form larger ones."], "values": [{"quantity": "energy to take up the last ligand from its acid", "definition": "[the starting surface] + CH₃SH → [the surface with 1 SCH₃ on its Hf atom and 1 F fewer] + HF", "eV": {"r²SCAN+rVV10": 0.58, "HSE06-D3(BJ)": 0.42, "rev-vdW-DF2": 0.57, "RPBE": 0.88, "ωB97M-V": 0.63}, "agreement": "The 4 methods with dispersion agree on the sign, and span 0.21 eV, or 36% of r²SCAN+rVV10's value. RPBE, without dispersion, has the same sign as r²SCAN+rVV10."}, {"quantity": "energy for the atom to leave with its ligands", "definition": "[the surface with 1 SCH₃ on its Hf atom and 1 F fewer] → [the surface without its Hf atom and 4 F] + HfF₃(SCH₃)", "eV": {"r²SCAN+rVV10": 3.99, "HSE06-D3(BJ)": 3.66, "rev-vdW-DF2": 3.05, "RPBE": 0.92, "ωB97M-V": 4.0}, "agreement": "The 4 methods with dispersion agree on the sign, and span 0.95 eV, or 24% of r²SCAN+rVV10's value. RPBE, without dispersion, has the same sign as r²SCAN+rVV10."}, {"quantity": "energy for the atom to leave as its plain halide", "definition": "[the starting surface] → [the surface without its Hf atom and 4 F] + HfF₄", "eV": {"r²SCAN+rVV10": 3.65, "HSE06-D3(BJ)": 3.23, "rev-vdW-DF2": 2.69, "RPBE": 0.81, "ωB97M-V": 3.69}, "agreement": "The 4 methods with dispersion agree on the sign, and span 1.00 eV, or 27% of r²SCAN+rVV10's value. RPBE, without dispersion, has the same sign as r²SCAN+rVV10."}, {"quantity": "energy of the whole removal from this site", "definition": "[the starting surface] + CH₃SH → [the surface without its Hf atom and 4 F] + HfF₃(SCH₃) + HF", "eV": {"r²SCAN+rVV10": 4.57, "HSE06-D3(BJ)": 4.09, "rev-vdW-DF2": 3.62, "RPBE": 1.8, "ωB97M-V": 4.63}, "agreement": "The 4 methods with dispersion agree on the sign, and span 1.01 eV, or 22% of r²SCAN+rVV10's value. RPBE, without dispersion, has the same sign as r²SCAN+rVV10."}, {"quantity": "energy of the whole removal from the bulk crystal", "definition": "[one Hf atom's share of the bulk crystal] + CH₃SH → HfF₃(SCH₃) + HF", "eV": {"r²SCAN+rVV10": 3.65, "HSE06-D3(BJ)": 3.24, "rev-vdW-DF2": 2.91, "RPBE": 1.48, "ωB97M-V": 3.72}, "agreement": "The 4 methods with dispersion agree on the sign, and span 0.81 eV, or 22% of r²SCAN+rVV10's value. RPBE, without dispersion, has the same sign as r²SCAN+rVV10."}], "states": {"about": "All of these are r²SCAN+rVV10's, unless a key names another method. An atom's number is its place in the cell, and a bonded neighbour is any atom within about 1.3 times the sum of the covalent radii. A slab's gap and edges are those of the whole thin slab at its k-points, surface states and underside included, so they aren't the material's own. Where a molecule has no bound empty level, its LUMO is a state of its box. The dipole is the whole cell's, and is positive where its positive end is on top. Numbers differ from state to state. Positions are those of the reacting atom, its ligands and their bonded neighbours, or of the atoms around a vacancy, with the vacuum along +z.", "each": [{"state": "the starting surface", "formula": "Hf₃₂F₁₂₈", "bonded_neighbours_Å": {"Hf30": "F148 1.87, F128 2.01, F134 2.02, F117 2.02, F139 2.04, F109 2.11"}, "bonds_that_tie_it_to_the_surface_Å": {"Hf30": [2.01, 2.02, 2.02, 2.04, 2.11]}, "bader_charges_e": {"Hf30": 2.91}, "gap_eV": {"r²SCAN+rVV10": 6.05, "HSE06-D3(BJ)": 7.61}, "band_edges_from_the_vacuum_eV": {"r²SCAN+rVV10": {"highest_filled": -10.83, "lowest_empty": -4.78}, "HSE06-D3(BJ)": {"highest_filled": -11.99, "lowest_empty": -4.38}}, "dipole_e_Å": 0.0, "positions_Å": "Hf30 4.20 6.51 17.83; F109 5.38 6.00 16.17; F117 4.10 4.52 18.15; F128 5.95 7.34 18.35; F134 3.69 8.34 17.14; F139 2.76 6.08 16.46; F148 3.32 6.80 19.46"}, {"state": "the surface with 1 SCH₃ on its Hf atom and 1 F fewer", "formula": "Hf₃₂CH₃SF₁₂₇", "other_starts_relaxed_by_dft_lie_higher_by_eV": [0.03, 0.22, 0.27], "bonded_neighbours_Å": {"Hf30": "F147 1.88, F117 2.02, F133 2.02, F138 2.05, F109 2.12, S160 2.50"}, "bonds_that_tie_it_to_the_surface_Å": {"Hf30": [2.02, 2.02, 2.05, 2.12]}, "ligands'_bonds_to_metal_atoms_Å": ["SCH₃: S160–Hf21 2.65, S160–Hf30 2.50"], "rise_from_its_starting_place_Å": 0.04, "bader_charges_e": {"Hf30": 2.79, "S160": -0.64, "sum over the ligands": -0.47}, "gap_eV": {"r²SCAN+rVV10": 3.91, "HSE06-D3(BJ)": 4.92}, "band_edges_from_the_vacuum_eV": {"r²SCAN+rVV10": {"highest_filled": -8.22, "lowest_empty": -4.32}, "HSE06-D3(BJ)": {"highest_filled": -8.83, "lowest_empty": -3.91}}, "dipole_e_Å": 0.39, "positions_Å": "Hf21 7.70 8.76 17.90; Hf30 4.12 6.46 17.87; F109 5.39 6.04 16.23; F117 3.95 4.48 18.17; F133 3.76 8.33 17.18; F138 2.78 6.07 16.37; F147 3.13 6.82 19.42; S160 6.35 6.74 18.97; C161 6.02 7.33 20.66; H162 6.98 7.38 21.17; H163 5.36 6.62 21.16; H164 5.56 8.31 20.62"}, {"state": "CH₃SH", "formula": "CH₄S", "bonded_neighbours_Å": {"H1": "S2 1.34"}, "bader_charges_e": {"H1": -0.06, "S2": 0.02}}, {"state": "HF", "formula": "HF", "bonded_neighbours_Å": {"H1": "F2 0.92"}, "bader_charges_e": {"H1": 0.72, "F2": -0.72}}, {"state": "the surface without its Hf atom and 4 F", "formula": "Hf₃₁F₁₂₄", "other_starts_relaxed_by_dft_lie_higher_by_eV": [0.05, 0.13, 0.31], "bonded_neighbours_Å": {"F136": "Hf30 1.91", "F115": "Hf24 1.88", "Hf21": "F126 1.88, F138 1.89, F108 2.01, F109 2.11, F125 2.13, F112 2.14", "Hf24": "F115 1.88, F140 1.89, F141 2.03, F116 2.07, F121 2.11, F130 2.13", "Hf29": "F143 1.86, F129 2.03, F123 2.05, F128 2.06, F127 2.06, F137 2.08", "Hf22": "F52 2.02, F50 2.03, F112 2.04, F53 2.04, F45 2.08, F118 2.08, F111 2.09", "F126": "Hf21 1.88", "Hf25": "F139 1.88, F131 1.91, F122 2.13, F141 2.14, F117 2.15, F114 2.16, F108 2.20"}, "gap_eV": {"r²SCAN+rVV10": 5.8, "HSE06-D3(BJ)": 7.39}, "dipole_e_Å": -0.1, "positions_Å": "Hf21 -1.84 -3.47 17.81; Hf22 -2.16 -6.42 15.01; Hf24 2.93 2.53 17.92; Hf25 -0.41 0.39 17.89; Hf29 2.57 10.26 16.90; F115 2.97 4.06 19.01; F126 -1.27 -4.56 19.22; F136 2.88 6.15 16.21"}, {"state": "HfF₃(SCH₃)", "formula": "HfCH₃SF₃", "bonded_neighbours_Å": {"Hf1": "F3 1.88, F2 1.89, F4 1.89, S5 2.39"}, "bader_charges_e": {"Hf1": 2.61, "F2": -0.7, "F3": -0.69, "F4": -0.7, "S5": -0.55}, "homo_lumo_gap_eV": {"r²SCAN+rVV10": 4.81, "HSE06-D3(BJ)": 5.69}, "positions_Å": "Hf1 7.50 8.18 9.68; F2 6.32 6.73 9.40; F3 7.64 8.59 11.52; F4 6.85 9.67 8.71; S5 9.66 7.59 8.82; C6 8.86 7.34 7.18; H7 9.00 6.31 6.88; H8 7.78 7.54 7.17; H9 9.32 8.02 6.47"}, {"state": "HfF₄", "formula": "HfF₄", "bonded_neighbours_Å": {"Hf1": "F5 1.89, F2 1.89, F4 1.89, F3 1.89"}, "bader_charges_e": {"Hf1": 2.78, "F5": -0.69}}]}, "run_times": ["r²SCAN+rVV10 relaxation in our DFT code, with the learned potential PET-MAD choosing the steps, 13 runs (155 to 164 atoms): 59 to 516 s each on 16 vCPUs (AMD EPYC, Intel Xeon).", "r²SCAN+rVV10 single point in our DFT code, with a search for lower electronic states, 13 runs (155 to 164 atoms): 144 to 727 s each on 16 vCPUs (AMD EPYC, Intel Xeon).", "search for low forms with the learned potential PET-MAD and D3(BJ), 3 runs (155 to 164 atoms): 1,837 to 5,680 s each on 16 vCPUs (AMD EPYC, Intel Xeon).", "search for low forms with the learned potential PET-MAD and D3(BJ), 3 runs (155 to 160 atoms): 2,916 to 3,122 s each on 32 vCPUs (AMD EPYC).", "rev-vdW-DF2 single point in our DFT code, with a search for lower electronic states, 4 runs (155 to 164 atoms): 68 to 348 s each on 16 vCPUs (AMD EPYC, Intel Xeon).", "RPBE single point in our DFT code, with a search for lower electronic states, 4 runs (155 to 164 atoms): 55 to 106 s each on 16 vCPUs (AMD EPYC).", "HSE06-D3(BJ) single point in our DFT code, with a search for lower electronic states, 2 runs (155 to 160 atoms): 26 to 29 s each on one H200.", "ωB97M-V single point in our DFT code, with a search for lower electronic states, 2 runs (155 to 160 atoms): 72 to 75 s each on one H200.", "HSE06-D3(BJ) single point in our DFT code, with a search for lower electronic states (164 atoms): 1,809 s on 16 vCPUs (Intel Xeon).", "a run of our DFT code that needed more memory (164 atoms): 1,563 s on 16 vCPUs (AMD EPYC).", "ωB97M-V single point in our DFT code, with a search for lower electronic states, 2 runs (155 to 164 atoms): 77 to 99 s each on one H100.", "search for a molecule's low forms with the learned potential OrbMol-v2, 4 runs (2 to 9 atoms): 11 to 39 s each on 8 vCPUs (AMD EPYC, Intel Xeon).", "r²SCAN+rVV10 relaxation of a molecule in our DFT code, with the learned potential OrbMol-v2 choosing the steps, 4 runs (2 to 9 atoms): 12 to 43 s each on 16 vCPUs (AMD EPYC, Intel Xeon).", "r²SCAN+rVV10 single point of a molecule in our DFT code, with a search for lower electronic states, 4 runs (2 to 9 atoms): 32 to 225 s each on 8 vCPUs (AMD EPYC, Intel Xeon).", "rev-vdW-DF2 single point of a molecule in our DFT code, with a search for lower electronic states, 4 runs (2 to 9 atoms): 18 to 73 s each on 8 vCPUs (AMD EPYC).", "RPBE single point of a molecule in our DFT code, with a search for lower electronic states, 4 runs (2 to 9 atoms): 9 to 58 s each on 8 vCPUs (AMD EPYC, Intel Xeon).", "HSE06-D3(BJ) single point of a molecule in our DFT code, with a search for lower electronic states, 2 runs (2 to 6 atoms): 19 to 25 s each on 8 vCPUs (AMD EPYC).", "ωB97M-V single point of a molecule in our DFT code, with a search for lower electronic states, 2 runs (2 to 6 atoms): 66 to 85 s each on 8 vCPUs (AMD EPYC).", "HSE06-D3(BJ) single point in our DFT code, with a search for lower electronic states (155 atoms): 26 s on one H100.", "HSE06-D3(BJ) single point of a molecule in our DFT code, with a search for lower electronic states (9 atoms): 120 s on 16 vCPUs (Intel Xeon).", "ωB97M-V single point of a molecule in our DFT code, with a search for lower electronic states (9 atoms): 225 s on 16 vCPUs (AMD EPYC).", "HSE06-D3(BJ) single point of a molecule in our DFT code, with a search for lower electronic states (5 atoms): 11 s on one H200.", "ωB97M-V single point of a molecule in our DFT code, with a search for lower electronic states (5 atoms): 17 s on one H100.", "r²SCAN+rVV10 single point of the bulk crystal in our DFT code, with a search for lower electronic states (30 atoms): 32 s on 16 vCPUs (AMD EPYC).", "rev-vdW-DF2 single point of the bulk crystal in our DFT code, with a search for lower electronic states (30 atoms): 13 s on 16 vCPUs (AMD EPYC).", "RPBE single point of the bulk crystal in our DFT code, with a search for lower electronic states (30 atoms): 12 s on 16 vCPUs (AMD EPYC).", "HSE06-D3(BJ) single point of the bulk crystal in our DFT code, with a search for lower electronic states (30 atoms): 26 s on one H200.", "ωB97M-V single point of the bulk crystal in our DFT code, with a search for lower electronic states (30 atoms): 43 s on one H200."]}